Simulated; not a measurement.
{"formula": "Zr2Zn", "space_group": "I4/mmm", "property": "Raman spectrum", "method": {"name": "harmonic modes at Γ, from force constants by perturbation theory in r²SCAN", "program": "The DFT code, with our own scripts for the modes and their symmetries", "known_error": "In our tests on 8 metals, half of 23 measured Raman lines were met within 2.1%, but three were 13 to 15% off."}, "notes": ["The lines' areas aren't calculated.", "The k-points can move a metal's low modes far: in our tests a denser mesh raised one by half in one metal, and made a large imaginary one real in another."], "caution": "Some of these results are doubtful; see the notes after them.", "structure": {"cell": {"a": 3.289, "c": 11.32}, "sites": [["Zr", "4e", 0, 0, 0.3439], ["Zn", "2a", 0, 0, 0]], "relaxed_in": "r²SCAN", "starting_structure": "a calculated one from the Materials Project"}, "values": {"lines_allowed_by_symmetry": 2, "strongest_line_cm-1": null, "strongest_line_percent_of_area": null, "strongest_line_efficiency_1e-9_per_cm_per_sr": null, "total_efficiency_1e-9_per_cm_per_sr": null, "lines": [{"frequency_cm-1": 151, "symmetry": "Eg", "kinetic_energy_and_motion": "Zr 100%"}, {"frequency_cm-1": 203, "symmetry": "A1g", "kinetic_energy_and_motion": "Zr 100%"}], "optical_modes_by_where_symmetry_allows_them": {"Raman": "A1g + Eg", "infrared": "A2u + Eu"}}, "ground_state": {"method": "r²SCAN", "program": "dft", "energy_above_hull_meV_per_atom": 18, "magnetic_order": "none"}, "notes_on_the_results": {"notes": ["In r²SCAN the crystal has no gap, so any laser would be in resonance.", "A separate calculation of its harmonic spectrum, by frozen waves, found no imaginary mode at its own wavevectors."]}, "run_times": {"this_property": ["r²SCAN DFPT Γ-point phonons with their ground state (3 atoms, 3,200 k-points): 4.4 min on 16 vCPUs (AMD EPYC)."]}}